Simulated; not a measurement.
{"formula": "In12Ga3Sn", "space_group": "Pmmm", "property": "electric field gradients and quadrupole couplings", "method": {"name": "r²SCAN", "program": "dft", "known_error": "In our tests on 74 crystals, 83 quadrupole couplings of various elements lay typically 10% from the measured ones, and within 25% four times in five, though small ones can be far off."}, "notes": ["The gradients are for atoms at rest. Vzz is the tensor's principal value of largest size. A coupling is the size of eQVzz/h, for the isotope's tabulated quadrupole moment Q (Stone, IAEA, INDC(NDS)-0833, 2021). A site's number counts its element's sites in the structure's order.", "Spin–orbit coupling is left out, which can move the gradients at and beside In and Sn. In our tests it moved some heavy elements' by next to nothing, and Bi's in Bi₂Se₃ by over half.", "The remaining notes are on the crystal's structure and ground state.", "r²SCAN puts grey tin, the reference for Sn, about 0.1 eV per atom too far below white tin, the metal (against the real difference in Mehl et al., arXiv:2010.07168). So a metal's formation energy can be about 0.1 eV too high for each Sn atom, as our fit to measured intermetallics also finds, with a wide scatter. That changes its energy above the hull only where elemental Sn is a competing phase."], "caution": "Some of these results are doubtful; see the notes after them.", "structure": {"cell": {"a": 4.446, "b": 5.038, "c": 17.777}, "sites": [["In", "1a", 0, 0, 0], ["In", "1c", 0, 0, 0.5], ["In", "2q", 0, 0, 0.2469], ["In", "2r", 0, 0.5, 0.1219], ["In", "2r", 0, 0.5, 0.3645], ["In", "2s", 0.5, 0, 0.1235], ["In", "2s", 0.5, 0, 0.371], ["Ga", "1f", 0.5, 0.5, 0], ["Ga", "2t", 0.5, 0.5, 0.2425], ["Sn", "1h", 0.5, 0.5, 0.5]], "relaxed_in": "r²SCAN", "starting_structure": "a calculated one from the Alexandria database"}, "values": {"sites": {"In1": {"Vzz_1e21_V_per_m2": 4.98, "asymmetry": 0.3, "isotope": "115In", "quadrupole_coupling_size_MHz": 92.9, "highest_NQR_line_MHz": 15.4}, "In2": {"Vzz_1e21_V_per_m2": 3.95, "asymmetry": 0.25, "isotope": "115In", "quadrupole_coupling_size_MHz": 73.7, "highest_NQR_line_MHz": 12.2}, "In3": {"Vzz_1e21_V_per_m2": 4.35, "asymmetry": 0.28, "isotope": "115In", "quadrupole_coupling_size_MHz": 81.2, "highest_NQR_line_MHz": 13.5}, "In4": {"Vzz_1e21_V_per_m2": 3.08, "asymmetry": 0.09, "isotope": "115In", "quadrupole_coupling_size_MHz": 57.5, "highest_NQR_line_MHz": 9.57}, "In5": {"Vzz_1e21_V_per_m2": 2.63, "asymmetry": 0.07, "isotope": "115In", "quadrupole_coupling_size_MHz": 49.2, "highest_NQR_line_MHz": 8.19}, "In6": {"Vzz_1e21_V_per_m2": 5.09, "asymmetry": 0.07, "isotope": "115In", "quadrupole_coupling_size_MHz": 95.0, "highest_NQR_line_MHz": 15.8}, "In7": {"Vzz_1e21_V_per_m2": 4.23, "asymmetry": 0.32, "isotope": "115In", "quadrupole_coupling_size_MHz": 79.0, "highest_NQR_line_MHz": 13.1}, "Ga1": {"Vzz_1e21_V_per_m2": 2.54, "asymmetry": 0.13, "Vzz_axis": "along b", "isotope": "69Ga", "quadrupole_coupling_size_MHz": 10.5, "highest_NQR_line_MHz": 5.26}, "Ga2": {"Vzz_1e21_V_per_m2": 2.72, "asymmetry": 0.05, "Vzz_axis": "along b", "isotope": "69Ga", "quadrupole_coupling_size_MHz": 11.2, "highest_NQR_line_MHz": 5.62}, "Sn": {"Vzz_1e21_V_per_m2": 2.2, "asymmetry": 0.54}}}, "ground_state": {"method": "r²SCAN", "program": "dft", "energy_above_hull_meV_per_atom": 61, "magnetic_order": "none"}, "notes_on_the_results": {"notes": ["At Ga1, a coarser mesh of k-points changes the gradient by 7%.", "By Löwdin's projections, Ga1's p orbital along the axis of Vzz holds 0.52 electrons, and the two across it 0.59 each on average; Ga2's p orbital along the axis of Vzz holds 0.52 electrons, and the two across it 0.59 each on average. These counts move charge from anions to cations, so they compare only between sites with like neighbours, and to about 0.03 electron. In our tests an imbalance of under 0.2 electron followed the gradient poorly.", "At In1, In2, In3, In4, In5, In6, In7 and Sn, a coarser mesh of k-points may change the gradient by up to a quarter, or by 0.04 × 10²¹ V/m² where it is small."]}, "run_times": {"this_property": ["r²SCAN single point with electric field gradients, 2 runs (16 atoms): 16 s (224 k-points) and 20 s (504 k-points) on 16 vCPUs (AMD EPYC).", "r²SCAN single point (16 atoms, 576 k-points): 45 s on 16 vCPUs (AMD EPYC).", "Together these used 22 vCPU-minutes."]}}